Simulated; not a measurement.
{"formula": "RbAuSe", "space_group": "Pmma", "property": "Bader charges", "method": {"name": "r²SCAN+rVV10, with Bader's analysis of the density", "program": "our DFT code", "known_error": "In our tests on over 100 crystals, our DFT code's and VASP's mean charges of an element differed by 0.01 e in the median, and by about 0.3 e at most, in perchlorates, where our DFT code's match a calculation with all the electrons."}, "notes": ["A Bader charge is not an oxidation state: in a salt it's usually smaller, and in an alloy it also counts how the atoms share the space.", "Our own script averages the atoms' charges, and gives any maximum of the density on a bond between two like atoms of a non-metal or metalloid to those atoms.", "The values leave out spin–orbit coupling.", "The remaining notes are on the crystal's structure and ground state.", "The gap in r²SCAN+rVV10 is typically 20 to 30% too narrow, by our tests.", "With spin–orbit coupling a gap in r²SCAN+rVV10 is usually too narrow, so it needn't be nearer the real one than the gap without."], "structure": {"cell": {"a": 5.745, "b": 4.733, "c": 6.86}, "sites": [["Rb", "2e", 0.25, 0, 0.3145], ["Au", "2b", 0, 0.5, 0], ["Se", "2f", 0.25, 0.5, 0.7087]], "relaxed_in": "r²SCAN+rVV10", "starting_structure": "a calculated one from the Alexandria database"}, "values": {"mean_charges_e": {"Rb": 0.81, "Au": -0.15, "Se": -0.65}, "mean_basin_volumes_Å3": {"Rb": 27.6, "Au": 29.3, "Se": 36.4}}, "ground_state": {"method": "r²SCAN+rVV10", "program": "our DFT code", "energy_above_hull_meV_per_atom": 5, "magnetic_order": "none"}, "notes_on_the_results": {"notes": ["The remaining notes are on the crystal's structure and ground state.", "The crystal lies 5 meV per atom above another structure of this formula, a measured one (COD 8103428) in space group Cmcm."]}, "run_times": {"this_property": ["Our DFT code, r²SCAN+rVV10 single point with Bader charges (6 atoms, 200 k-points): 19 s on 4 vCPUs (Intel Xeon)."]}}